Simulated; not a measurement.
{"formula": "CaAl11", "space_group": "I4_1/amd", "property": "Bader charges", "method": {"name": "r²SCAN, with Bader's analysis of the density", "program": "our DFT code", "known_error": "In our tests on over 100 crystals, our DFT code's and VASP's mean charges of an element differed by 0.01 e in the median, and by about 0.3 e at most, in perchlorates, where our DFT code's match a calculation with all the electrons."}, "notes": ["Sites are numbered by element in the order of the structure's list, and are given only where an element's atoms differ by 0.05 e or more.", "A Bader charge is not an oxidation state: in a salt it's usually smaller, and in an alloy it also counts how the atoms share the space.", "Our own script averages the atoms' charges, and gives any maximum of the density on a bond between two like atoms of a non-metal or metalloid to those atoms.", "Electrons between the atoms, as in an electride, count as an atom's unless the density has a maximum there."], "values": {"mean_charges_e": {"Ca": 1.39, "Al": -0.13}, "charges_of_unlike_sites_e": {"Al1": 0.17, "Al2": -0.26, "Al3": -0.13}, "mean_basin_volumes_Å3": {"Ca": 15.1, "Al": 18.4}}, "structure": {"origin_choice": 2, "cell": {"a": 10.948, "c": 7.256}, "sites": [["Ca", "4a", 0, 0.75, 0.125], ["Al", "4b", 0, 0.25, 0.375], ["Al", "8d", 0, 0, 0.5], ["Al", "32i", 0.1227, 0.0435, 0.1796]], "relaxed_in": "r²SCAN", "starting_structure": "a calculated one from the Alexandria database"}, "ground_state": {"method": "r²SCAN", "program": "our DFT code", "energy_above_hull_meV_per_atom": 52, "magnetic_order": "none"}, "run_times": {"this_property": ["Our DFT code, r²SCAN single point with Bader charges (24 atoms, 256 k-points): 28 s on 16 vCPUs (Intel Xeon)."]}}